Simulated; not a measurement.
{"formula": "CuAlS2", "space_group": "I-42d", "property": "point defect", "of": {"defect": "Cu vacancy"}, "method": {"name": "HSE06 supercell at one k-point, with the atoms held where r²SCAN left them after a search in PBEsol, and corrected for its size", "program": "VASP 6.6.1, with our DFT code for the band gap and the permittivities, and pydefect 0.10.1 for the correction", "known_error": "This sort of defect wasn't checked systematically, but donors' levels deeper than 0.1 eV were 0.3 eV from measured ones on average, and anion vacancies' 0.5 eV."}, "notes": ["Charges from +1 to −1 were calculated, in a supercell of 48 atoms whose images lie 9.9 Å apart. There, at one mean-value k-point, away from Γ, VASP relaxed six defect structures with PBEsol, and then, with r²SCAN, the best at each charge that the defect held. A relaxation stops, often at its first step in the second functional, once it is predicted to gain under 4 meV more in the first or 8 meV in the second, and that gain is counted. One that runs out of steps may have up to 50 meV left. The size correction (after Kumagai and Oba) uses a static permittivity of 7.8 to 8.1 by axis.", "The remaining notes are on the crystal's structure and ground state.", "r²SCAN puts Cu's and Ag's filled d levels too high, so such a compound's gap is typically 0.6 to 1.1 eV too narrow, and can close."], "caution": "Some of these results are doubtful; see the notes after them.", "structure": {"cell": {"a": 5.294, "c": 10.478}, "sites": [["Cu", "4a", 0, 0, 0], ["Al", "4b", 0, 0, 0.5], ["S", "8d", 0.2568, 0.25, 0.125]], "relaxed_in": "r²SCAN", "starting_structure": "a measured one from the Crystallography Open Database"}, "values": {"host_band_gap_eV": 3.16, "stable_charges": [0, -1], "transition_levels": [{"charges": "0/-1", "above_valence_band_eV": 0.21, "below_conduction_band_eV": 2.95, "kind": "shallow acceptor"}]}, "ground_state": {"method": "r²SCAN", "program": "our DFT code", "energy_above_hull_meV_per_atom": 0, "magnetic_order": "none"}, "notes_on_the_results": {"notes": ["VASP then ran HSE06 on two of the defect's structures and on the perfect cell, with the atoms held. Those are the states that were stable in r²SCAN or might become so, and the hybrid hasn't tested any other charge. The valence-band top is the perfect cell's highest level, moved by r²SCAN's step from its k-point to the true top, and the gap of 3.2 eV is HSE06's by our DFT code.", "As the Fermi level rises through the gap, the defect's charge goes from 0 to −1. (0/−1) is shallow: no deeper state of its hole was found, and a hydrogen-like model with a calculated band mass of 0.98 free-electron masses binds it by roughly 0.21 eV. No positive state was found to be stable in the gap.", "Counting from the valence-band top, the study from r²SCAN's energies, in the same gap, has (0/−1) shallow, about 0.21 eV from the valence-band top by a hydrogen-like model.", "At a charge of −1, its 4 nearest S (at first 2.31 Å away) move about 0.05 Å inwards.", "In HSE06 some of the charge is in a band at a charge of 0, so that state is left out.", "These further numbers aren't settled. A state at a charge of 0 isn't counted, since some of the charge is in a band. If it is counted, then by HSE06's own states, at 0 and −1, (0/−1) lies 0.17 eV above the valence-band top. The energy of so spread a hole depends on the cell. At its one k-point, the perfect crystal's highest filled level lies 0.17 eV below the valence-band top, and the hole gains up to 0.15 eV by exchange with itself.", "A shallow level's depth isn't the hybrid's own, since the model takes its mass and permittivity from the study in r²SCAN. HSE06 often makes so wide a gap too narrow, by a few tenths of an eV or, in the widest, by over 2 eV, so levels may lie further from one edge or both than is given, and one just inside the true gap may be missed."]}, "run_times": {"this_property": ["Our DFT code, r²SCAN single point (8 atoms, 75 k-points): 2 s on 4 vCPUs (AMD EPYC).", "Our DFT code, HSE06 single point with band energies (8 atoms, 75 k-points, bands at 2 k-points): 17 s on 16 vCPUs (AMD EPYC).", "Our DFT code, r²SCAN single point with band energies (8 atoms, 147 k-points, bands at 4 k-points): 3 s on 4 vCPUs (AMD EPYC).", "Our DFT code, r²SCAN DFPT Γ-point phonons, permittivity and Born charges with their ground state (8 atoms, 5×5×5 k-mesh, 6×6×6 k-mesh for the field's response in a reduced basis): 66 s on 16 vCPUs (AMD EPYC).", "pydefect, finite-size charge corrections, 7 runs: 2 s each on 4 vCPUs (Intel Xeon), summing to 14 s.", "Its runs, timed or not, include those on the perfect crystal, and the semilocal search for the defect's structures."]}}